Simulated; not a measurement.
{"formula": "TaW7", "space_group": "Im-3m", "property": "electron–phonon coupling and superconductivity", "method": {"name": "Harmonic phonons and their coupling to the electrons by linear response in r²SCAN, without spin–orbit coupling, and then the isotropic Eliashberg equations, with an assumed μ* of 0.13, the conventional value (arXiv:cond-mat/9604124), which we take at the phonons' root mean square energy", "program": "dft", "known_error": "In our tests on 39 superconductors it gave 0.3 to 5.5 times the measured transition temperature, and typically 1.3 times, on 20 its λ was typically 1.5 times the value inferred from experiment, and a few metals that hardly superconduct, or don't, got transitions of up to 12 K."}, "notes": ["The mesh of phonons stands for a supercell 11 Å wide. The electrons' smearing of 0.4 eV, with which the phonons were calculated, can hide a weak charge-density wave.", "Spin–orbit coupling is left out, which may matter with Ta and W.", "A transition temperature of zero means that none was found down to 0.1 K."], "caution": "Some of these results are doubtful; see the notes after them.", "values": {"electron_phonon_coupling_lambda": 0.2, "lambda_by_the_element_that_moves": {"Ta": 0.02, "W": 0.18}, "three_lowest_branches_share_of_lambda_percent": 14, "most_strongly_coupled_share_of_the_zone_that_gives_half_of_lambda_percent": 33, "superconducting_temperature_K": 0.0, "superconducting_temperature_at_other_mu_star_K": {"0.10": 0, "0.16": 0}, "superconducting_temperature_anisotropic_K": 0.0, "sommerfeld_coefficient_with_phonon_enhancement_mJ_per_K2_per_mol_of_formula_units": 7.7, "states_of_both_spins_at_fermi_level_per_eV_per_atom": 0.34, "plasma_energy_eV": 7.0, "root_mean_square_fermi_speed_1e6_m_per_s": 0.94, "coupling_weighted_logarithmic_mean_phonon_energy_meV": 19, "coupling_weighted_root_mean_square_phonon_energy_meV": 20, "lambda_times_mean_square_phonon_energy_meV2": 83, "phonon_energy_below_which_half_of_lambda_lies_meV": 20, "highest_phonon_energy_meV": 28}, "structure": {"cell": {"a": 6.361}, "sites": [["Ta", "2a", 0, 0, 0], ["W", "6b", 0, 0.5, 0.5], ["W", "8c", 0.25, 0.25, 0.25]], "relaxed_in": "r²SCAN", "starting_structure": "an ordered model of a disordered alloy, made by putting other elements into a structure from the Materials Project or the Crystallography Open Database and relaxing it with the learned potential PET-OMat"}, "ground_state": {"method": "r²SCAN", "program": "dft", "energy_above_hull_meV_per_atom": 2, "magnetic_order": "none"}, "notes_on_the_results": {"notes": ["With an eighth of the points on the mesh for the Fermi surface, λ comes out 3% lower. The full mesh's density of states is within 3% of the converged one. The phonons' own mesh wasn't refined."]}, "run_times": {"this_property": ["r²SCAN single point, 2 runs (8 atoms): 8 s (4×4×4 k-mesh) and 8 s (9×9×9 k-mesh) on 4 vCPUs.", "r²SCAN relaxation (8 atoms, 7×7×7 k-mesh, 4 steps): 7 s on 4 vCPUs (AMD EPYC).", "r²SCAN DFPT electron–phonon coupling with its ground state, Boltzmann resistivity and Eliashberg equations (8 atoms, 6×6×6 k-mesh, 2×2×2 q-mesh, 16×16×16 fine k- and q-mesh): 19 min on 16 vCPUs (AMD EPYC).", "Together these used 5.0 vCPU-hours."]}}